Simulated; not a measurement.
{"material": "Sr₀.₅Pb₀.₅HfO₃/BaTiO₃ on Sr₀.₅Pb₀.₅HfO₃(001)", "family": "junctions of perovskite oxides", "design": {"substrate": "Sr0.5Pb0.5HfO3", "face": "001", "first": "Sr0.5Pb0.5HfO3", "second": "BaTiO3"}, "junction": "Sr₀.₅Pb₀.₅HfO₃/BaTiO₃ on Sr₀.₅Pb₀.₅HfO₃(001)", "structure": "perovskite", "substrate": "Sr₀.₅Pb₀.₅HfO₃", "face": "(001)", "method": {"program": "dft", "version": "0.2.0 for most permittivities and relaxations of superlattices", "settings": "PAW at 520 eV. Each layer is relaxed in r²SCAN as a strained bulk crystal. Its band edges are those of a dielectric-dependent hybrid, which is PBE0 with its share of exact exchange set once to the inverse of the layer's electronic permittivity in r²SCAN. r²SCAN adds the shifts from a finer k-mesh and from spin–orbit coupling. The potentials at the atoms of an r²SCAN superlattice line up the two layers, whose middles are held while the interfaces relax, and the barriers are the mean of its two interfaces'."}, "check_against_measurements": {"summary": "The barrier for holes was compared with five measured junctions (Schafranek et al., 2011; Treske et al., 2015; Baniecki et al., 2017; Kim et al., 2019; Hoffmann et al., 2026), which are too few for a verdict. Two of the five are photoemission values that their authors think 0.3 and 0.4 eV too small, and two more junctions were left out since laboratories disagree. Its mean error was 0.58 eV in a value, more than the measured values' mean size of 0.34 eV, and 0.43 eV in a change between two junctions, which beats predicting no change (0.73 eV) only through one of the five. Two barriers calculated as 1.1 eV were measured as 0.16 and 0.30 eV, and one calculated as −0.54 eV as 0.15 eV. HSE06, which hadn't been chosen beforehand, did better on the same five, with 0.37 eV in a value and 0.16 eV in a change. The barrier for electrons did worse than predicting no change, with a mean error of 1.2 eV on six junctions, whose values were derived from valence offsets and gaps, or from tunnelling fits that their authors call underestimates (Kim et al., 2017 and 2019; Cho et al., 2021). Alloys and the gaps are unchecked.", "properties": {"barrier for holes": {"bar": "missed, with too few cases, an error in a change of 0.43 eV, against a bar of 0.35 and 0.73 for predicting no change, and an error in a value of 0.58 eV, against a bar of 0.17", "least_change_taken_as_resolved": "0.75 eV"}}, "failed": {"barrier for electrons": "an error in a change of 0.83 eV, against a bar of 0.13 and 0.27 for predicting no change"}}, "warnings": "An alloy is one small ordered cell, the interfaces are undoped, and the atoms don't vibrate. Whether a layer could be grown, or would relax its strain, separate or take another structure, is untested. Each bulk layer keeps a centre of inversion, so a ferroelectric is calculated unpolarised. The superlattice's free planes can polarise. In five junctions with a titanate, barring their moves in the plane changed the r²SCAN line-up by up to 0.05 eV. Relaxed in the DFT code's r²SCAN, eleven alloys' lattice constants lay from 0.1% below to 0.8% above the interpolated ones, so an alloy's strains can be out by that much. Two B cations in equal amounts are in rock-salt order, whose gap may be far from a random alloy's. The layers share an AO plane at one interface and a BO₂ plane at the other, and the barriers are the mean of the two. Those planes leave no charge even where the cations' valences differ, so any electron gas is left out.", "definitions": "The barrier for electrons is the second layer's conduction edge less the first's, and that for holes is the first's valence edge less the second's. Of the four methods, the last is the result, and the only one that the check against measurements speaks of. The substrate only sets the lattice in the plane. Strain is positive under tension, against a lattice that in an alloy is interpolated linearly between calculated ones.", "barriers_from_the_first_layer_into_the_second_eV": {"r²SCAN": {"electrons": -2.153, "holes": 0.293}, "HSE06": {"electrons": -1.98, "holes": 0.559}, "dielectric-dependent hybrid": {"electrons": -2.116, "holes": 0.293}, "that hybrid with spin–orbit coupling": {"electrons": -1.545, "holes": 0.297}}, "calculated_alignment": "staggered (type II)", "layers": [{"material": "Sr₀.₅Pb₀.₅HfO₃", "is_an_ordered_model_of_an_alloy": true, "strains_along_the_cell_vectors_in_the_plane_percent": [0.0, 0.0], "principal_strains_in_the_plane_percent": [0.0, 0.0], "strain_along_the_growth_percent": -0.05, "mean_bonds_A": {"Hf–O": 2.086}, "mean_B_O_B_angles_degrees": {"in the plane": 158.7, "across the plane": 158.4}, "electronic_permittivity_r2scan": 4.86, "share_of_exact_exchange": 0.206, "orbitals_of_the_edges_r2scan": {"valence": {"O 2p": 0.768, "Pb 6s": 0.224}, "conduction": {"O 2s": 0.108, "O 2p": 0.122, "Hf 5s": 0.006, "Hf 6s": 0.013, "Hf 5d": 0.086, "Sr 5s": 0.081, "Pb 6p": 0.578}}, "gap_eV": {"r²SCAN": 3.861, "HSE06": 4.475, "dielectric-dependent hybrid": 4.852, "that hybrid with spin–orbit coupling": 4.271}, "structure_before_relaxing_A": {"symbols": ["O", "O", "O", "O", "O", "O", "O", "O", "O", "O", "O", "O", "Hf", "Hf", "Hf", "Hf", "Sr", "Pb", "Sr", "Pb"], "cell": [[5.797, 0.0, 0.0], [0.0, 5.797, 0.0], [0.0, 0.0, 8.198]], "positions": [[1.304325, 1.594175, -0.204955], [4.202825, 1.304325, 0.204955], [1.594175, 4.492675, -0.204955], [4.492675, 4.202825, 0.204955], [0.289843, 0.0, 2.0495], [2.608657, 2.8985, 2.0495], [1.304325, 1.594175, 4.303955], [4.202825, 1.304325, 3.894045], [1.594175, 4.492675, 4.303955], [4.492675, 4.202825, 3.894045], [-0.289843, 0.0, 6.1485], [3.188343, 2.8985, 6.1485], [0.0, 0.0, 0.0], [2.8985, 2.8985, 0.0], [0.0, 0.0, 4.099], [2.8985, 2.8985, 4.099], [2.8985, 0.0, 2.0495], [0.0, 2.8985, 2.0495], [2.8985, 0.0, 6.1485], [0.0, 2.8985, 6.1485]]}, "structure_after_relaxing_A": {"symbols": ["O", "O", "O", "O", "O", "O", "O", "O", "O", "O", "O", "O", "Hf", "Hf", "Hf", "Hf", "Sr", "Pb", "Sr", "Pb"], "cell": [[5.797, 0.0, 0.0], [0.0, 5.797, 0.0], [0.0, 0.0, 8.193781]], "positions": [[1.29535, 1.6045, 7.865291], [4.149808, 1.253161, 0.254018], [1.647192, 4.543839, 7.939763], [4.50165, 4.1925, 0.32849], [0.390704, 0.072312, 2.048445], [2.514724, 2.939363, 2.048445], [1.29535, 1.6045, 4.425381], [4.149808, 1.253161, 3.842872], [1.647192, 4.543839, 4.350909], [4.50165, 4.1925, 3.7684], [5.406296, -0.072312, 6.145336], [3.282276, 2.857637, 6.145336], [0.0, -0.0, 0.0], [2.8985, 2.8985, 0.0], [0.0, -0.0, 4.096891], [2.8985, 2.8985, 4.096891], [2.922827, -0.126492, 2.048445], [-0.047372, 2.822474, 2.048445], [2.874173, 0.126492, 6.145336], [0.047372, 2.974526, 6.145336]]}}, {"material": "BaTiO₃", "is_an_ordered_model_of_an_alloy": false, "strains_along_the_cell_vectors_in_the_plane_percent": [2.62, 2.62], "principal_strains_in_the_plane_percent": [2.62, 2.62], "strain_along_the_growth_percent": -1.74, "mean_bonds_A": {"Ti–O": 2.02}, "mean_B_O_B_angles_degrees": {"in the plane": 180.0, "across the plane": 180.0}, "electronic_permittivity_r2scan": 6.1, "share_of_exact_exchange": 0.164, "orbitals_of_the_edges_r2scan": {"valence": {"O 2p": 0.997}, "conduction": {"Ti 3d": 1.0}}, "gap_eV": {"r²SCAN": 2.0, "HSE06": 3.054, "dielectric-dependent hybrid": 3.028, "that hybrid with spin–orbit coupling": 3.024}, "structure_before_relaxing_A": {"symbols": ["O", "O", "O", "O", "O", "O", "O", "O", "O", "O", "O", "O", "Ti", "Ti", "Ti", "Ti", "Ba", "Ba", "Ba", "Ba"], "cell": [[5.797, 0.0, 0.0], [0.0, 5.797, 0.0], [0.0, 0.0, 7.865005]], "positions": [[1.304325, 1.594175, -0.196647], [4.202825, 1.304325, 0.196647], [1.594175, 4.492675, -0.196647], [4.492675, 4.202825, 0.196647], [0.289818, 0.0, 1.966251], [2.608682, 2.8985, 1.966251], [1.304325, 1.594175, 4.12915], [4.202825, 1.304325, 3.735856], [1.594175, 4.492675, 4.12915], [4.492675, 4.202825, 3.735856], [-0.289818, 0.0, 5.898754], [3.188318, 2.8985, 5.898754], [0.0, 0.0, 0.0], [2.8985, 2.8985, 0.0], [0.0, 0.0, 3.932503], [2.8985, 2.8985, 3.932503], [2.8985, 0.0, 1.966251], [0.0, 2.8985, 1.966251], [2.8985, 0.0, 5.898754], [0.0, 2.8985, 5.898754]]}, "structure_after_relaxing_A": {"symbols": ["O", "O", "O", "O", "O", "O", "O", "O", "O", "O", "O", "O", "Ti", "Ti", "Ti", "Ti", "Ba", "Ba", "Ba", "Ba"], "cell": [[5.797, 0.0, 0.0], [0.0, 5.797, 0.0], [0.0, 0.0, 7.8487]], "positions": [[1.449324, 1.449294, 7.848612], [4.347824, 1.449206, 8.8e-05], [1.449176, 4.347794, 7.848612], [4.347676, 4.347706, 8.8e-05], [0.000246, -4.1e-05, 1.962175], [2.898254, 2.898459, 1.962175], [1.449324, 1.449294, 3.924438], [4.347824, 1.449206, 3.924262], [1.449176, 4.347794, 3.924438], [4.347676, 4.347706, 3.924262], [5.796754, 4.1e-05, 5.886525], [2.898746, 2.898541, 5.886525], [-0.0, -0.0, 0.0], [2.8985, 2.8985, 0.0], [-0.0, -0.0, 3.92435], [2.8985, 2.8985, 3.92435], [2.898597, -1.4e-05, 1.962175], [-9.7e-05, 2.898486, 1.962175], [2.898403, 1.4e-05, 5.886525], [9.7e-05, 2.898514, 5.886525]]}}], "superlattice": {"thicknesses_A": {"BaTiO₃": 21.6, "Sr₀.₅Pb₀.₅HfO₃": 26.6}, "atoms_held": [1, 3, 6, 8, 11, 14, 17, 20, 23, 26, 29, 31, 34, 36, 39, 42, 45, 48, 51, 53, 56, 59, 63, 66, 70, 73, 76, 79, 82, 85, 89, 92, 95, 98, 102, 105, 108, 111, 115, 118], "structure_before_relaxing_A": {"symbols": ["O", "O", "O", "O", "O", "O", "O", "O", "O", "O", "O", "O", "O", "O", "O", "O", "O", "O", "O", "O", "O", "O", "O", "O", "O", "O", "O", "O", "O", "O", "O", "O", "O", "Ti", "Ti", "Ti", "Ti", "Ti", "Ti", "Ti", "Ti", "Ti", "Ti", "Ti", "Ba", "Ba", "Ba", "Ba", "Ba", "Ba", "Ba", "Ba", "Ba", "Ba", "Ba", "O", "O", "O", "O", "O", "O", "O", "O", "O", "O", "O", "O", "O", "O", "O", "O", "O", "O", "O", "O", "O", "O", "O", "O", "O", "O", "O", "O", "O", "O", "O", "O", "O", "O", "O", "O", "O", "O", "O", "Hf", "Hf", "Hf", "Hf", "Hf", "Hf", "Hf", "Hf", "Hf", "Hf", "Hf", "Hf", "Hf", "Sr", "Sr", "Sr", "Pb", "Pb", "Pb", "Sr", "Sr", "Sr", "Sr", "Pb", "Pb", "Pb"], "cell": [[5.797, 0.0, 0.0], [0.0, 5.797, 0.0], [0.0, 0.0, 48.213713]], "positions": [[1.449324, 1.449294, 48.213625], [1.449324, 1.449294, 7.848612], [1.449324, 1.449294, 15.697312], [4.347824, 1.449206, 7.848788], [4.347824, 1.449206, 15.697488], [1.449176, 4.347794, 48.213625], [1.449176, 4.347794, 7.848612], [1.449176, 4.347794, 15.697312], [4.347676, 4.347706, 7.848788], [4.347676, 4.347706, 15.697488], [0.000246, 5.796959, 1.962175], [0.000246, 5.796959, 9.810875], [0.000246, 5.796959, 17.659575], [2.898254, 2.898459, 1.962175], [2.898254, 2.898459, 9.810875], [2.898254, 2.898459, 17.659575], [1.449324, 1.449294, 3.924438], [1.449324, 1.449294, 11.773138], [1.449324, 1.449294, 19.621838], [4.347824, 1.449206, 3.924262], [4.347824, 1.449206, 11.772962], [4.347824, 1.449206, 19.621662], [1.449176, 4.347794, 3.924438], [1.449176, 4.347794, 11.773138], [1.449176, 4.347794, 19.621838], [4.347676, 4.347706, 3.924262], [4.347676, 4.347706, 11.772962], [4.347676, 4.347706, 19.621662], [5.796754, 4.1e-05, 5.886525], [5.796754, 4.1e-05, 13.735225], [2.898746, 2.898541, 5.886525], [2.898746, 2.898541, 13.735225], [2.898746, 2.898541, 21.583925], [-0.0, -0.0, -0.0], [-0.0, -0.0, 7.8487], [-0.0, -0.0, 15.6974], [2.8985, 2.8985, 7.8487], [2.8985, 2.8985, 15.6974], [-0.0, -0.0, 3.92435], [-0.0, -0.0, 11.77305], [-0.0, -0.0, 19.62175], [2.8985, 2.8985, 3.92435], [2.8985, 2.8985, 11.77305], [2.8985, 2.8985, 19.62175], [2.898597, 5.796986, 1.962175], [2.898597, 5.796986, 9.810875], [2.898597, 5.796986, 17.659575], [5.796903, 2.898486, 1.962175], [5.796903, 2.898486, 9.810875], [5.796903, 2.898486, 17.659575], [2.898403, 1.4e-05, 5.886525], [2.898403, 1.4e-05, 13.735225], [9.7e-05, 2.898514, 5.886525], [9.7e-05, 2.898514, 13.735225], [9.7e-05, 2.898514, 21.583925], [1.29535, 1.6045, 23.30388], [1.29535, 1.6045, 31.497661], [1.29535, 1.6045, 39.691442], [4.149808, 1.253161, 23.886388], [4.149808, 1.253161, 32.080169], [4.149808, 1.253161, 40.27395], [4.149808, 1.253161, 0.254018], [1.647192, 4.543839, 23.378352], [1.647192, 4.543839, 31.572133], [1.647192, 4.543839, 39.765914], [4.50165, 4.1925, 23.96086], [4.50165, 4.1925, 32.154641], [4.50165, 4.1925, 40.348422], [4.50165, 4.1925, 0.32849], [0.390704, 0.072312, 25.680815], [0.390704, 0.072312, 33.874596], [0.390704, 0.072312, 42.068377], [2.514724, 2.939363, 25.680815], [2.514724, 2.939363, 33.874596], [2.514724, 2.939363, 42.068377], [1.29535, 1.6045, 28.057751], [1.29535, 1.6045, 36.251532], [1.29535, 1.6045, 44.445313], [4.149808, 1.253161, 27.475242], [4.149808, 1.253161, 35.669023], [4.149808, 1.253161, 43.862804], [1.647192, 4.543839, 27.983279], [1.647192, 4.543839, 36.17706], [1.647192, 4.543839, 44.370841], [4.50165, 4.1925, 27.40077], [4.50165, 4.1925, 35.594551], [4.50165, 4.1925, 43.788332], [5.406296, 5.724688, 21.583925], [5.406296, 5.724688, 29.777706], [5.406296, 5.724688, 37.971487], [5.406296, 5.724688, 46.165268], [3.282276, 2.857637, 29.777706], [3.282276, 2.857637, 37.971487], [3.282276, 2.857637, 46.165268], [-0.0, -0.0, 23.63237], [-0.0, -0.0, 31.826151], [-0.0, -0.0, 40.019932], [2.8985, 2.8985, 23.63237], [2.8985, 2.8985, 31.826151], [2.8985, 2.8985, 40.019932], [2.8985, 2.8985, -0.0], [-0.0, -0.0, 27.729261], [-0.0, -0.0, 35.923042], [-0.0, -0.0, 44.116823], [2.8985, 2.8985, 27.729261], [2.8985, 2.8985, 35.923042], [2.8985, 2.8985, 44.116823], [2.922827, 5.670508, 25.680815], [2.922827, 5.670508, 33.874596], [2.922827, 5.670508, 42.068377], [5.749628, 2.822474, 25.680815], [5.749628, 2.822474, 33.874596], [5.749628, 2.822474, 42.068377], [2.874173, 0.126492, 21.583925], [2.874173, 0.126492, 29.777706], [2.874173, 0.126492, 37.971487], [2.874173, 0.126492, 46.165268], [0.047372, 2.974526, 29.777706], [0.047372, 2.974526, 37.971487], [0.047372, 2.974526, 46.165268]]}, "structure_after_relaxing_A": {"symbols": ["O", "O", "O", "O", "O", "O", "O", "O", "O", "O", "O", "O", "O", "O", "O", "O", "O", "O", "O", "O", "O", "O", "O", "O", "O", "O", "O", "O", "O", "O", "O", "O", "O", "Ti", "Ti", "Ti", "Ti", "Ti", "Ti", "Ti", "Ti", "Ti", "Ti", "Ti", "Ba", "Ba", "Ba", "Ba", "Ba", "Ba", "Ba", "Ba", "Ba", "Ba", "Ba", "O", "O", "O", "O", "O", "O", "O", "O", "O", "O", "O", "O", "O", "O", "O", "O", "O", "O", "O", "O", "O", "O", "O", "O", "O", "O", "O", "O", "O", "O", "O", "O", "O", "O", "O", "O", "O", "O", "O", "Hf", "Hf", "Hf", "Hf", "Hf", "Hf", "Hf", "Hf", "Hf", "Hf", "Hf", "Hf", "Hf", "Sr", "Sr", "Sr", "Pb", "Pb", "Pb", "Sr", "Sr", "Sr", "Sr", "Pb", "Pb", "Pb"], "cell": [[5.797, 0.0, 0.0], [0.0, 5.797, 0.0], [0.0, 0.0, 48.213713]], "positions": [[1.429886, 1.357929, 48.055648], [1.449324, 1.449294, 7.848612], [1.3764, 1.397985, 15.703328], [4.347824, 1.449206, 7.848788], [4.277194, 1.501652, 15.718313], [1.437062, 4.361897, 48.032862], [1.449176, 4.347794, 7.848612], [1.378103, 4.398946, 15.699254], [4.347676, 4.347706, 7.848788], [4.278838, 4.295989, 15.715265], [0.054907, 5.760444, 1.943754], [0.000246, 5.796959, 9.810875], [-0.031173, 5.789432, 17.67446], [2.84846, 2.837695, 2.006964], [2.898254, 2.898459, 9.810875], [2.81307, 2.90277, 17.660915], [1.398503, 1.377204, 3.944834], [1.449324, 1.449294, 11.773138], [1.406492, 1.378978, 19.687938], [4.40522, 1.37169, 3.909392], [4.347824, 1.449206, 11.772962], [4.294232, 1.502162, 19.583576], [1.493406, 4.279395, 3.943354], [1.449176, 4.347794, 11.773138], [1.39336, 4.41284, 19.701852], [4.291105, 4.272414, 3.910796], [4.347676, 4.347706, 11.772962], [4.261483, 4.315321, 19.617286], [5.789796, -0.030147, 5.898541], [5.796754, 4.1e-05, 13.735225], [2.903766, 2.864782, 5.90266], [2.898746, 2.898541, 13.735225], [2.963451, 2.832409, 21.555847], [-0.04197, 0.093308, -0.064346], [0.0, 0.0, 7.8487], [0.168958, -0.001008, 15.709523], [2.8985, 2.8985, 7.8487], [3.063889, 2.8993, 15.712087], [0.008458, 0.169998, 3.911292], [0.0, 0.0, 11.77305], [0.165419, 0.008138, 19.642135], [2.887684, 3.068148, 3.938763], [2.8985, 2.8985, 11.77305], [3.081931, 2.898132, 19.63043], [2.889336, 5.83581, 1.967262], [2.898597, 5.796986, 9.810875], [2.971013, 5.796965, 17.663658], [5.790072, 2.964799, 1.962043], [5.796903, 2.898486, 9.810875], [5.876331, 2.901218, 17.665783], [2.901637, 0.036027, 5.914409], [2.898403, 1.4e-05, 13.735225], [-0.004355, 2.932072, 5.913773], [9.7e-05, 2.898514, 13.735225], [0.051164, 2.927204, 21.561093], [1.287627, 1.606098, 23.556791], [1.29535, 1.6045, 31.497661], [1.30652, 1.584807, 39.718815], [4.137371, 1.219163, 23.768885], [4.149808, 1.253161, 32.080169], [4.12988, 1.233271, 40.260413], [4.386031, 1.36839, 0.025424], [1.680038, 4.561371, 23.39588], [1.647192, 4.543839, 31.572133], [1.624443, 4.521685, 39.738989], [4.544125, 4.148404, 23.807543], [4.50165, 4.1925, 32.154641], [4.501682, 4.187384, 40.308922], [4.381282, 4.354396, 0.012944], [0.321756, -0.169291, 25.690961], [0.390704, 0.072312, 33.874596], [0.351625, -0.130879, 42.069924], [2.586609, 3.031198, 25.688342], [2.514724, 2.939363, 33.874596], [2.571126, 3.003193, 42.058036], [1.298423, 1.588851, 27.999737], [1.29535, 1.6045, 36.251532], [1.304082, 1.596026, 44.32669], [4.116419, 1.221974, 27.483912], [4.149808, 1.253161, 35.669023], [4.11956, 1.196192, 43.908449], [1.621118, 4.519697, 28.017484], [1.647192, 4.543839, 36.17706], [1.669485, 4.546952, 44.366078], [4.512762, 4.171078, 27.477557], [4.50165, 4.1925, 35.594551], [4.555351, 4.143259, 43.906396], [5.591256, 5.804946, 21.550494], [5.402785, 5.696785, 29.782517], [5.406296, 5.724688, 37.971487], [5.555622, 5.674978, 46.199495], [3.283002, 2.843371, 29.78324], [3.282276, 2.857637, 37.971487], [3.191626, 2.820095, 46.137254], [0.034628, 0.012325, 23.638272], [0.0, 0.0, 31.826151], [-0.012007, 0.025028, 40.007095], [2.892502, 2.885657, 23.643808], [2.8985, 2.8985, 31.826151], [2.901587, 2.901975, 40.0088], [2.887761, 2.93862, -0.073925], [-0.021217, 0.031118, 27.747139], [0.0, 0.0, 35.923042], [0.017263, 0.055341, 44.11618], [2.904813, 2.905759, 27.743434], [2.8985, 2.8985, 35.923042], [2.880165, 2.886469, 44.098149], [2.897923, 5.7054, 25.648751], [2.922827, 5.670508, 33.874596], [2.906996, 5.690951, 42.073811], [5.802133, 3.046239, 25.684514], [5.749628, 2.822474, 33.874596], [5.771848, 3.053081, 42.084417], [2.980928, 0.035707, 21.51268], [2.866787, 0.133913, 29.777546], [2.874173, 0.126492, 37.971487], [2.88932, 0.096291, 46.188129], [0.041129, 3.039094, 29.768261], [0.047372, 2.974526, 37.971487], [-0.053036, 3.192958, 46.205825]]}}, "run_times": ["r²SCAN relaxation of a strained layer in the DFT code, 4 runs (20 atoms): 33 to 62 s each on 16 vCPUs (AMD EPYC, Intel Xeon).", "r²SCAN bands and permittivity of a strained layer in the DFT code, 2 runs (20 atoms): 92 to 179 s each on 16 vCPUs (Intel Xeon).", "r²SCAN, HSE06, dielectric-dependent hybrid and spin–orbit levels of a strained layer in the DFT code, 2 runs (20 atoms): 171 to 188 s each on 16 vCPUs (AMD EPYC).", "r²SCAN relaxation of the superlattice (120 atoms): 547 s on 16 vCPUs (Intel Xeon)."]}